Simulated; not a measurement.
{"formula": "AgOCN", "space_group": "P2_1/m", "property": "relaxed structure and formation energy", "method": {"name": "r²SCAN+rVV10", "program": "dft", "known_error": "On crystals of molecules or chains in our tests, it missed measured formation enthalpies by 0.07 eV per atom and volumes by 3% on average. Its competing phases and elements may have used any of our builds. Put on one zero, their energies agreed within 0.13 meV per atom in nine of ten, but about one magnetic run in fifty ended in another state."}, "notes": ["A learned potential took the relaxation's first steps, and DFT finished it. No distortion of lower symmetry was looked for, except any that an order of spins or orbitals brings, so the crystal may be unstable against one.", "The hull is built from a list of measured and predicted phases of these elements, in the same method. Most of those were relaxed by a learned potential and then loosely by DFT, which in a few left the potential's cell as it was.", "In our tests the cohesive energies of 22 transition metals missed by 0.4 eV per atom on average, and a compound carries its elements' errors in proportion.", "The formation energy is relative to fcc Ag, graphite, O₂ molecules and N₂ molecules.", "r²SCAN+rVV10 puts Cu's and Ag's filled d levels too high, so such a compound's gap is typically 0.6 to 1.1 eV too narrow, and can close."], "caution": "Some of these results are doubtful; see the notes after them.", "structure": {"cell": {"a": 3.275, "b": 6.113, "c": 5.605, "beta": 86.41}, "sites": [["Ag", "2a", 0, 0, 0], ["C", "2e", 0.3186, 0.25, 0.4239], ["O", "2e", 0.4402, 0.25, 0.6191], ["N", "2e", 0.2045, 0.25, 0.2248]], "relaxed_in": "r²SCAN+rVV10", "before_relaxation": {"source": "a measured one from the Crystallography Open Database", "space_group": "P2_1/m", "cell": {"a": 3.416, "b": 6.372, "c": 5.473, "beta": 90}, "sites": [["Ag", "2a", 0, 0, 0], ["C", "2e", 0.3259, 0.25, 0.4208], ["O", "2e", 0.4415, 0.25, 0.6228], ["N", "2e", 0.2211, 0.25, 0.2135]]}}, "values": {"formation_energy_eV_per_atom": -0.29, "energy_above_hull_meV_per_atom": 241, "cohesive_energy_eV_per_atom": 4.92, "band_gap_eV": 3.31, "gap_is_direct": false, "least_direct_gap_eV": 3.43, "density_g_per_cm3": 4.44, "volume_Å3_per_atom": 14.0, "magnetic_order": "none", "dimensions_of_bonding": 1, "is_polar": false, "nearest_neighbours_Å": {"C–O": 1.19, "C–N": 1.2, "Ag–N": 2.12}, "neighbours": {"Ag": "2 N at 2.12 Å (180° apart), 2 O at 2.93 Å and 2 Ag at 3.06 Å [2 more O at 3.28 Å]", "C": "1 O at 1.19 Å and 1 N at 1.20 Å (O–C–N 179°)", "O": "1 C at 1.19 Å and 2 Ag at 2.93 Å", "N": "1 C at 1.20 Å and 2 Ag at 2.12 Å"}, "shortest_distances_of_other_pairs_Å": {"Ag–C": 3.06}, "lowest_mixture_of_other_formulas": [{"formula": "CO2", "space_group": "Pa-3", "share_of_atoms": 0.375, "formation_energy_eV_per_atom": -1.384, "structure_is_from": "the Materials Project"}, {"formula": "N2", "space_group": "P4_2/mnm", "share_of_atoms": 0.25, "formation_energy_eV_per_atom": -0.047, "structure_is_from": "the Materials Project"}, {"formula": "Ag", "share_of_atoms": 0.25}, {"formula": "C", "share_of_atoms": 0.125}], "energy_above_that_mixture_meV_per_atom": 241}, "measured": ["Measured at an unlisted temperature: a = 3.416 Å, b = 6.372 Å, c = 5.473 Å and β = 90.00° (Britton and Dunitz, Acta Crystallographica 18, 424, 1965; COD 2310529). The relaxed volume is 6.0% smaller. In the measured cell, the relaxed fractional coordinates put every atom within 0.09 Å of its measured place.", "Measured: density 4 g/cm³ (293 K).", "Measured: density 4 g/cm³ (cyanate).", "Measured: formation enthalpy -21.1 kcal/mol (cyanate, 298 K).", "Measured: formation enthalpy -95.4 kJ/mol, or -0.2472 eV/atom.", "Measured: formation enthalpy -88.3 kJ/mol (298.15 K).", "Measured: volume 14.89 Å³/atom (diffraction)."], "notes_on_the_results": {"notes": ["Its volume ends 6% smaller than in the measured structure from which it began. The calculation leaves out thermal and zero-point expansion.", "Through its 2 O and 2 N, Ag shares edges with 2 Ag. That count leaves out C.", "The strongest bonds, judged by their lengths, form chains, and the shortest contact between those is Ag–O at 2.93 Å.", "Learned potentials relaxed some other structures of this formula and put them higher, and DFT didn't calculate them, so one may still be lower.", "No moments survive from a start with parallel spins.", "The band gap is indirect, from a point near k = (0.38, 0, −0.22) to Γ. The least direct gap lies at Γ. Here k is in the reciprocal axes of the conventional cell."]}, "run_times": {"relaxation_and_ground_state": ["r²SCAN+rVV10 single point (8 atoms, 72 k-points, spin-polarised): 9 s on 4 vCPUs (AMD EPYC).", "r²SCAN+rVV10 relaxation (8 atoms, 72 k-points, 11 steps): 22 s on 4 vCPUs (AMD EPYC).", "r²SCAN+rVV10 relaxation (8 atoms, 330 k-points, 2 steps): 6 s on 16 vCPUs (AMD EPYC).", "r²SCAN+rVV10 single point with band energies (8 atoms, 84 k-points, bands at 175 k-points): 5 s on 16 vCPUs (AMD EPYC).", "r²SCAN+rVV10 single point with band energies (8 atoms, 84 k-points, bands at 21 k-points): 8 s on 4 vCPUs (AMD EPYC).", "Together these used 5.5 vCPU-minutes."]}}